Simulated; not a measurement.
{"formula": "Nd2Be2SiO7", "space_group": "P-42_1m", "property": "band gap", "method": {"name": "HSE06, without phonons or spin–orbit coupling", "program": "our DFT code"}, "notes": ["Real 4f levels can lie within the gap, and absorb light below it.", "The remaining notes are on the crystal's structure and ground state.", "Nd is calculated as trivalent, with its 4f electrons held in the core, so their moment and levels are left out. Its PAW file is pslibrary's, regenerated with an added f projector that was set by agreement with VASP."], "values": {"band_gap_eV": 6.7, "gap_type": "direct", "valence_top_at": "Γ", "conduction_bottom_at": "Γ", "least_direct_gap_eV": 6.7}, "structure": {"cell": {"a": 7.471, "c": 4.872}, "sites": [["Nd", "4e", 0.1604, 0.6604, 0.494], ["Be", "4e", 0.365, 0.865, 0.0359], ["Si", "2a", 0, 0, 0], ["O", "2c", 0, 0.5, 0.8312], ["O", "4e", 0.3592, 0.8592, 0.7128], ["O", "8f", 0.0766, 0.1641, 0.8103]], "relaxed_in": "r²SCAN", "starting_structure": "a measured one from the Crystallography Open Database"}, "ground_state": {"method": "r²SCAN", "program": "our DFT code", "energy_above_hull_meV_per_atom": 0, "band_gap_eV": 5.63, "magnetic_order_without_4f_moments": "none"}, "notes_on_the_results": {"on_the_method": {"known_error": "In our tests on 19 crystals other than halides to which it gave over 6 eV, HSE06 missed the measured gap, mostly an edge of absorption, by 0.65 eV on average, and was usually too narrow."}}, "run_times": {"this_property": ["Our DFT code, HSE06 single point with band energies (24 atoms, 36 k-points, bands at 4 k-points): 2.2 min on 16 vCPUs (AMD EPYC)."]}}